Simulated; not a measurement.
{"formula": "ScTaO4", "space_group": "Pnc2", "property": "spontaneous polarisation and its reversal", "method": {"name": "r²SCAN, by the Berry phase along a path from a relaxed non-polar structure, at 0 K", "program": "The DFT code, with our own scripts for that structure, the path, the branch and the barrier", "known_error": "In our tests on 22 ferroelectric phases, the polarisation at 0 K was typically 28% from the one measured at finite temperature and usually too high, by half or more in all five with barriers under 5 meV per atom. At worst it was 6.6 times the measured one in SrBi₂Ta₂O₉ and 3.5 times in Sn₂P₂S₆, or 1.9 and 2.3 times other published values, which we took up only after seeing those misses. No measurement tests the barrier or the field."}, "notes": ["The polarisation by this route is the change from the reference, a non-polar structure halfway to the reversed crystal, on the one branch that the Berry phase follows over 7 points of a path from there to the crystal, which are interpolated and not relaxed. It is the charge that this route carries, and one that moves other atoms, or turns whole molecules, can give another size or the opposite sign.", "The reference was relaxed with its symmetry held, and is given with its own axes, origin and order of sites.", "The values leave out spin–orbit coupling.", "The remaining notes are on the crystal's structure and ground state.", "In a wide-gap oxide of Ti, V, Nb, Ta, Mo or W, the gap in r²SCAN is typically 0 to 15% below the measured edge of absorption, by our tests."], "caution": "Some of these results are doubtful; see the notes after them.", "values": {"spontaneous_polarisation_μC_per_cm2": null, "switching_barrier_upper_bound_meV_per_atom": 65.4, "polar_well_depth_upper_bound_meV_per_atom": 48.0, "ideal_switching_field_upper_bound_MV_per_cm": null, "polarisation_by_this_route_μC_per_cm2": 10.1, "its_components_along_the_axes_μC_per_cm2": {"c": -10.1}, "quanta_between_branches_μC_per_cm2": {"c": 65.2}, "shifts_along_the_polarisation_Å": {"Sc": -0.43, "Ta": 0.4, "O1": -0.35, "O2": 0.35}, "reference_band_gap_eV": 4.19, "reference_energy_above_the_crystal_meV_per_atom": 48.0, "reference_structure": {"space_group": "P4/nbm", "origin_choice": 2, "cell": {"a": 5.106, "c": 4.939}, "sites": [["Sc", "2a", 0.25, 0.25, 0], ["Ta", "2d", 0.75, 0.25, 0.5], ["O", "8m", 0.0488, 0.9512, 0.2515]]}}, "structure": {"cell": {"a": 5.141, "b": 4.781, "c": 5.686}, "sites": [["Sc", "2a", 0, 0, 0], ["Ta", "2b", 0.5, 0, 0.354], ["O", "4c", 0.1862, 0.212, 0.2857], ["O", "4c", 0.342, 0.738, 0.5638]], "relaxed_in": "r²SCAN", "starting_structure": "a calculated one from the Alexandria database"}, "ground_state": {"method": "r²SCAN", "program": "dft", "energy_above_hull_meV_per_atom": 17, "magnetic_order": "none"}, "notes_on_the_results": {"notes": ["The polarisation is given as this route's and not as the crystal's, since the route carries so little charge for its barrier that a field is unlikely to drive it.", "The shifts of the crystal's sites run from the reference to the crystal, and are measured from the mean of the O atoms. The largest shift in any direction is 0.65 Å, of O.", "The path has a hump, 54% of the way from the crystal to the reference. It may be far smaller or absent on a better path, and another route could be easier. Without the hump, the barrier would be the reference's own height.", "No switching field is given, since that needs a clear barrier, and a polarisation that is sizeable and grows steadily all along the path.", "The path has a gap at every point that was calculated.", "Another reference, in space group P2/c, lies 267 meV per atom above the crystal. Its unrelaxed path's barrier is 267 meV per atom. By that route the polarisation would be 22.5 μC/cm² along +c, since other atoms end in other places, and so more or less charge is carried across the crystal.", "Another reference, in space group Pmna, lies 315 meV per atom above the crystal. Its unrelaxed path's barrier is 315 meV per atom. By that route the polarisation would be 120 μC/cm² along +c, since other atoms end in other places, and so more or less charge is carried across the crystal.", "Another reference, in space group Pmna, lies 315 meV per atom above the crystal. Its unrelaxed path's barrier is 352 meV per atom. By that route the polarisation would be 140 μC/cm² along −c, since other atoms end in other places, and so more or less charge is carried across the crystal.", "The search went on to far references, which take a large shear, or a shift of over 1.2 Å for some atom or 0.56 Å as a root mean square. Their paths' values are printed only for comparison, since a real crystal may well not switch by so long a route.", "A far one, in space group Pmma, lies 318 meV per atom above the crystal. Its unrelaxed path's barrier is 355 meV per atom, and it carries 10.1 μC/cm².", "A far one, in space group P2_1/c, lies 139 meV per atom above the crystal. Its unrelaxed path's barrier is 495 meV per atom, and it carries 10.1 μC/cm².", "The remaining notes are on the crystal's structure and ground state.", "The crystal lies 17 meV per atom above another structure of this formula, one from the Materials Project in space group P2/c."]}, "run_times": {"this_property": ["r²SCAN relaxation, 10 runs (12 atoms): from 7 s (72 k-points, 2 steps) to 20 s (96 k-points, 7 steps) on 4 vCPUs (AMD EPYC), summing to 2.3 min.", "r²SCAN relaxation, 4 runs (12 atoms, 2 steps): from 6 s (300 k-points) to 11 s (256 k-points) on 16 vCPUs (AMD EPYC), summing to 29 s.", "r²SCAN single point, 4 runs (12 atoms): from 11 s (250 k-points) to 16 s (280 k-points) on 4 vCPUs (AMD EPYC), summing to 53 s.", "r²SCAN single point with band energies, 10 runs (12 atoms): from 8 s (96 k-points, bands at 14 k-points) to 15 s (160 k-points, bands at 5 k-points) on 4 vCPUs (AMD EPYC), summing to 1.9 min.", "r²SCAN single point with band energies, 3 runs (12 atoms): from 6 s (72 k-points, bands at 144 k-points) to 9 s (160 k-points, bands at 261 k-points) on 16 vCPUs (AMD EPYC), summing to 22 s.", "r²SCAN single point with Berry-phase polarisation, 36 runs (12 atoms): from 18 s (150 k-points) to 88 s (576 k-points) on 4 vCPUs (AMD EPYC), summing to 18 min.", "r²SCAN single point with Berry-phase polarisation, 9 runs (12 atoms, 576 k-points): 24 to 42 s each on 16 vCPUs (AMD EPYC), summing to 5.1 min.", "The learned potential PET-OMat, screening of polarisation-switching paths (12 atoms, 2 paths): 12 s on 4 vCPUs (AMD EPYC).", "Together these used 3.1 vCPU-hours."]}}